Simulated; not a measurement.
{"formula": "LiTiSi2O6", "space_group": "C2/c", "property": "dielectric response", "method": {"name": "r²SCAN+U (U = 1.4 eV on Ti) finite displacements for the vibrations and the Born charges, by forces and Berry phases, and HSE06 perturbation theory for the electronic permittivity, at 0 K, in its magnetic order", "program": "dft", "known_error": "In our tests of this method on magnetic insulators in which HSE06 gave a value, most of them with a U, the electronic permittivity was typically 5% from the measured one (12 crystals, whose mean errors reached 10%), and the static one typically 7% (15, many measured at room temperature, whose mean errors reached 21%)."}, "notes": ["Perturbation theory here doesn't take r²SCAN with spin, so the electronic permittivity is HSE06's, on the same structure.", "The indices and the reflectance, at normal incidence, hold well below the gap and above the vibrations, and the polarisability is by Clausius and Mossotti's relation. A single permittivity is a mean over directions, and the single index and the reflectance follow from the mean electronic permittivity. The principal indices are listed lowest first, and the birefringence is their spread.", "Tensors have x along a and y in the plane of a and b, and a Born tensor is that of the atom at its site's listed position, with a row for each direction of the field. An element's sites are numbered in the structure's order.", "The listed frequencies are harmonic, at Γ and transverse, with each degenerate set given once. Stability away from Γ wasn't calculated.", "The remaining notes are on the crystal's structure and ground state.", "The measured crystal that matches it was made under high pressure, and may be only metastable at normal pressure.", "r²SCAN+U can choose the wrong magnetic order, or give one to a crystal that really has none.", "A U can give moments to a compound with one d electron that really has none, as it does the metal SrVO₃, and VO₂, whose ions really pair."], "caution": "The crystal's structure or ground state is in some doubt; see the notes after the results.", "values": {"static_permittivity": 12.1, "electronic_permittivity": 3.04, "ionic_permittivity": 9.09, "refractive_index": 1.74, "principal_refractive_indices": [1.733, 1.742, 1.753], "birefringence": 0.02, "reflectance_below_the_gap": 0.073, "electronic_polarisability_Å3_per_formula_unit": 10.3, "static_permittivity_tensor": [[19.4, 0, -2.37], [0, 8.74, 0], [-2.37, 0, 8.22]], "electronic_permittivity_tensor": [[3.06, 0, -0.02], [0, 3.04, 0], [-0.02, 0, 3.01]], "born_charges_e": [{"site": "Li", "mean": 1.1, "tensor": [[0.99, 0, -0.07], [0, 1.13, 0], [0.02, 0, 1.17]]}, {"site": "Ti", "mean": 3.62, "tensor": [[3.83, 0, -0.38], [0, 3.77, 0], [-0.1, 0, 3.26]]}, {"site": "Si", "mean": 3.51, "tensor": [[3.52, -0.7, 0.09], [-0.39, 3.49, -0.29], [0.04, -0.09, 3.51]]}, {"site": "O1", "mean": -1.99, "tensor": [[-2.22, 0.34, -0.35], [0.38, -1.65, -0.11], [-0.26, -0.28, -2.09]]}, {"site": "O2", "mean": -2.02, "tensor": [[-2.16, 1.18, 0.18], [1.02, -2.58, 0.03], [-0.02, 0.15, -1.32]]}, {"site": "O3", "mean": -1.86, "tensor": [[-1.55, 0.3, 0.3], [0.26, -1.71, -0.72], [0.28, -0.73, -2.31]]}], "infrared_active_frequencies_cm-1": [48, 149, 186, 252, 270, 279, 289, 305, 334, 352, 384, 386, 397, 408, 461, 468, 506, 513, 544, 630, 778, 856, 867, 978, 1003, 1033, 1089], "permittivity_that_each_adds": [2.74, 1.43, 0.42, 0.35, 0.11, 0.35, 0.13, 0.64, 0.0, 0.08, 0.11, 0.29, 0.04, 0.18, 0.82, 0.33, 0.0, 0.07, 0.05, 0.08, 0.0, 0.02, 0.3, 0.08, 0.2, 0.19, 0.06], "other_optical_frequencies_cm-1": [90, 134, 164, 182, 207, 226, 249, 250, 285, 296, 304, 317, 328, 347, 373, 392, 400, 476, 497, 505, 567, 572, 672, 781, 834, 928, 955, 1023, 1041, 1093], "highest_polar_longitudinal_frequency_cm-1": 1184}, "structure": {"cell": {"a": 9.617, "b": 8.88, "c": 5.335, "beta": 109.93}, "sites": [["Li", "4e", 0, 0.2503, 0.25], ["Ti", "4e", 0, 0.5987, 0.25], ["Si", "8f", 0.1992, 0.088, 0.7266], ["O", "8f", 0.1193, 0.4159, 0.1586], ["O", "8f", 0.1255, 0.2513, 0.6559], ["O", "8f", 0.1433, -0.0079, 0.4498]], "relaxed_in": "r²SCAN+U (U = 1.4 eV on Ti)", "starting_structure": "a calculated one from the Materials Project"}, "ground_state": {"method": "r²SCAN+U", "program": "dft", "energy_above_hull_meV_per_atom": 0, "magnetic_order": "ferromagnetic", "kind_of_order_is_decided_in_this_method": false}, "notes_on_the_results": {"notes": ["Of the 9.09 that the ions add to the mean permittivity, 2.74 comes from the vibration at 48 cm⁻¹ (kinetic energy 95% O), 1.43 from that at 149 cm⁻¹ (42% Ti, 33% O, 14% Li and 11% Si) and 0.82 from that at 461 cm⁻¹ (72% O, 17% Si and 10% Ti). The polar vibrations' mean frequency, weighted by what each adds and taken over inverse squares, is 83 cm⁻¹.", "The lowest optical vibration's kinetic energy is 95% O, and the highest one's 89% O and 11% Si.", "The structure's symmetry forbids piezoelectricity.", "For comparison, the crystal was relaxed again and calculated wholly in PBEsol, with a U of 4 eV on Ti. Its volume there is 0.6% larger. Its gap on the k-mesh is then 3.03 eV. That gives a mean electronic permittivity of 3.26 and a static one of 9.73, with the lowest vibration at 61 cm⁻¹. That relaxation, and any run in PBEsol with phonons or Berry phases, count in this record's times, but not in its values.", "The remaining notes are on the crystal's structure and ground state.", "The magnetic order is undecided, since the lowest states are too close to rank with confidence."]}, "run_times": {"this_property": ["r²SCAN+U finite-difference Γ-point phonons with their ground state (20 atoms, 75 k-points, spin-polarised): 37 min on 16 vCPUs (Intel Xeon).", "r²SCAN+U single point with Berry-phase polarisation, 31 runs (20 atoms, 150 k-points, spin-polarised): 23 to 78 s each on 16 vCPUs, summing to 24 min.", "HSE06 single point (20 atoms, 24 k-points, spin-polarised): 3.1 min on 16 vCPUs (Intel Xeon).", "HSE06 DFPT permittivity and Born charges with their ground state (20 atoms, 24 k-points, further k-points of its own for the field's response, spin-polarised): 6.2 min on 32 vCPUs (Intel Xeon).", "PBEsol+U single point, 4 runs (20 atoms, spin-polarised): from 12 s (30 k-points, light settings) to 23 s (45 k-points) on 4 vCPUs (Intel Xeon), summing to 70 s.", "PBEsol+U single point (20 atoms, 175 k-points, spin-polarised): 24 s on 16 vCPUs (Intel Xeon).", "PBEsol+U search for the lowest filling of the orbitals, 2 runs (20 atoms, 12 k-points, spin-polarised, light settings): 9 s to 2.9 min each on 4 vCPUs (Intel Xeon).", "PBEsol+U relaxation (20 atoms, 45 k-points, spin-polarised, 7 steps): 27 s on 16 vCPUs (Intel Xeon).", "PBEsol+U single point with band energies, 2 runs (20 atoms, 175 k-points, spin-polarised): 19 s (bands at 43 k-points) and 25 s (bands at 108 k-points) on 16 vCPUs (Intel Xeon).", "PBEsol+U DFPT Γ-point phonons, permittivity and Born charges with their ground state (20 atoms, 45 k-points, 96-point k-mesh for the field's response in a reduced basis, 360-point k-mesh for the sum of the electric susceptibility, spin-polarised): 9.3 min on 16 vCPUs (Intel Xeon).", "Together these used 24 vCPU-hours."]}}